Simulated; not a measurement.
{"material": "amorphous Mg₂Sc₂O₅ on 4H-SiC", "family": "amorphous insulators on GaN and silicon carbide", "design": {"channel": "4H-SiC", "host": "Mg", "guest": "Sc", "share": 0.5, "nitrogen": 0}, "what": "one cell of amorphous Mg₂Sc₂O₅", "formula": "Mg26Sc26O65", "method": "Quenched from the melt with the learned potential PET-MAD, which also gave the vibrations, and relaxed with its cell in r²SCAN (our DFT code). The gap with vibrations is from one snapshot, so its difference from the gap at rest is noisy. A gap is at Γ. It passes over one filled level for every 20 anions, and up to as many empty ones that are spread over fewer than ten atoms. The optical permittivity is from r²SCAN in VASP.", "check_against_measurements": {"summary": "Barriers for holes were compared with 18 photoemission values from three groups, mostly of simple oxides on GaN. A change of insulator within one group's values was 0.63 eV off, against 1.03 eV for predicting no change, but among the metal oxides alone it was hardly better than predicting no change. Barriers for electrons failed the same check (1.6 eV off, no better than no change), and oxynitrides, the interface's own dipole and the other properties are unchecked.", "properties": {"barrier for holes": {"bar": "missed, with an error in a change of 0.63 eV, where 0.5 was allowed and predicting no change gives 1.03", "least_change_taken_as_resolved": "0.65 eV"}}, "failed": {"barrier for electrons": "an error in a change of 1.63 eV, against a bar of 0.50 and 1.60 for predicting no change"}}, "known_limit": "Against 12 measured cases on GaN and SiC, ten of this method's conduction edges were within about 0.8 eV, as often high as low. MgO's was about 3 eV too low, and that of an oxide of Al and Ti 1.5 eV too high. So a change in the barrier for electrons between insulators was no better than predicting none.", "caveats": ["By our own rule, a cell is partly crystallised if its cations' strongest Bragg peak is over half a perfect crystal's. Glassy ones have 0.15 to 0.4 of it, and some lie between.", "The hybrid's gaps of these glasses can miss those of real films by about 2 eV either way. Silica's is 9.9 eV against a measured 8.9 (Afanas'ev and Stesmans, 2000), and MgO's barriers on GaN are 2.3 eV for holes and 0.1 for electrons, against a measured 1.2 and 2.8 (Supardan and colleagues, 2019)."], "quench_ps": 13.8, "partly_crystallised": false, "density_g_cm3": 3.212, "optical_permittivity_zz": 3.516, "gap_ev": {"r2scan": 3.827, "hse06": 4.829, "dielectric_dependent_pbe0": 5.879, "dielectric_dependent_pbe0_with_vibrations": 5.507}, "cations": {"Mg": {"anions_around": 4.615, "median_bond_angstrom": 2.022}, "Sc": {"anions_around": 5.5, "median_bond_angstrom": 2.079}}, "largest_force_left_ev_angstrom": 0.018, "structure_from_learned_potential": {"lattice_angstrom": [[11.38, 0.0, 0.0], [0.0, 11.38, 0.0], [0.0, 0.0, 11.38]], "sites_fractional": [["O", 0.7192, 0.2307, 0.8031], ["O", 0.5338, 0.0404, 0.9065], ["O", 0.8562, 0.1676, 0.5606], ["Sc", 0.8135, 0.3792, 0.8392], ["Mg", 0.9913, 0.9691, 0.3069], ["O", 0.8562, 0.4017, 0.6678], ["O", 0.8471, 0.7155, 0.8334], ["Mg", 0.7021, 0.4964, 0.6292], ["Sc", 0.8759, 0.1595, 0.1058], ["Mg", 0.3976, 0.9536, 0.9865], ["O", 0.2209, 0.1885, 0.8272], ["Mg", 0.5696, 0.9285, 0.7684], ["Mg", 0.3898, 0.4, 0.2152], ["O", 0.2494, 0.9328, 0.4422], ["Mg", 0.8992, 0.5068, 0.0858], ["O", 0.9465, 0.4874, 0.915], ["Mg", 0.1666, 0.8369, 0.0165], ["Sc", 0.5665, 0.575, 0.1555], ["Mg", 0.8501, 0.1134, 0.8182], ["Mg", 0.1301, 0.7915, 0.6978], ["O", 0.152, 0.6813, 0.3071], ["O", 0.1961, 0.6669, 0.9603], ["O", 0.7346, 0.5188, 0.1519], ["O", 0.9924, 0.8216, 0.5919], ["Mg", 0.4501, 0.8824, 0.2498], ["Sc", 0.1448, 0.2876, 0.2125], ["O", 0.0251, 0.0494, 0.4505], ["O", 0.2307, 0.9966, 0.9903], ["O", 0.7015, 0.8504, 0.9921], ["O", 0.0655, 0.5354, 0.4982], ["O", 0.9992, 0.0731, 0.7239], ["Mg", 0.2549, 0.2378, 0.6697], ["O", 0.4952, 0.5868, 0.5932], ["Sc", 0.4479, 0.7246, 0.6919], ["Sc", 0.1915, 0.1059, 0.4446], ["O", 0.3597, 0.5587, 0.1198], ["Sc", 0.7303, 0.8401, 0.358], ["Sc", 0.0432, 0.3365, 0.9572], ["O", 0.5536, 0.6372, 0.9931], ["O", 0.6578, 0.686, 0.3089], ["O", 0.043, 0.8497, 0.8902], ["O", 0.835, 0.047, 0.9782], ["O", 0.2139, 0.9393, 0.7256], ["O", 0.7384, 0.3434, 0.3125], ["Sc", 0.7679, 0.5237, 0.3272], ["Mg", 0.4534, 0.4326, 0.6693], ["Sc", 0.8631, 0.8789, 0.9143], ["O", 0.1966, 0.4202, 0.9041], ["O", 0.4051, 0.7352, 0.3459], ["O", 0.3235, 0.1238, 0.5625], ["O", 0.4872, 0.8805, 0.6048], ["Sc", 0.3842, 0.696, 0.9667], ["Sc", 0.328, 0.952, 0.5982], ["Mg", 0.3033, 0.6837, 0.2196], ["Sc", 0.0736, 0.4948, 0.3203], ["O", 0.2192, 0.128, 0.2638], ["Sc", 0.6472, 0.0112, 0.0334], ["O", 0.5042, 0.4904, 0.3091], ["Sc", 0.5301, 0.4711, 0.9079], ["O", 0.5935, 0.0787, 0.6743], ["O", 0.6327, 0.1623, 0.4486], ["Mg", 0.3792, 0.159, 0.1858], ["Mg", 0.3119, 0.2881, 0.9279], ["O", 0.9475, 0.6788, 0.066], ["Mg", 0.5531, 0.1819, 0.8111], ["O", 0.7522, 0.8923, 0.5226], ["O", 0.3, 0.2925, 0.1023], ["O", 0.492, 0.2544, 0.2737], ["O", 0.2808, 0.7393, 0.6144], ["O", 0.5923, 0.9437, 0.3386], ["O", 0.4549, 0.3259, 0.8311], ["O", 0.0145, 0.3251, 0.3295], ["Sc", 0.6855, 0.333, 0.1434], ["O", 0.5848, 0.3484, 0.5979], ["Mg", 0.9652, 0.5287, 0.6443], ["Mg", 0.6014, 0.1119, 0.2843], ["Mg", 0.1464, 0.051, 0.1243], ["Sc", 0.5865, 0.3371, 0.4096], ["O", 0.0824, 0.6193, 0.7381], ["O", 0.1223, 0.2559, 0.559], ["Mg", 0.9105, 0.2002, 0.395], ["Sc", 0.1367, 0.0374, 0.8354], ["O", 0.8107, 0.9436, 0.7561], ["Mg", 0.2597, 0.7612, 0.4417], ["O", 0.689, 0.1532, 0.1364], ["Mg", 0.1891, 0.403, 0.5035], ["O", 0.3488, 0.81, 0.1057], ["O", 0.0562, 0.1937, 0.0774], ["O", 0.2369, 0.408, 0.3283], ["Mg", 0.5967, 0.9943, 0.5193], ["Sc", 0.9671, 0.6964, 0.4717], ["O", 0.4761, 0.02, 0.1415], ["Mg", 0.9805, 0.2446, 0.6581], ["O", 0.6683, 0.5053, 0.4628], ["O", 0.9542, 0.2613, 0.8347], ["Sc", 0.6924, 0.2085, 0.6137], ["O", 0.2836, 0.4154, 0.6482], ["O", 0.9099, 0.8213, 0.3394], ["Sc", 0.0055, 0.6592, 0.8981], ["O", 0.0741, 0.899, 0.1659], ["Sc", 0.9247, 0.9942, 0.5888], ["O", 0.0745, 0.4486, 0.1291], ["Sc", 0.5287, 0.6192, 0.4244], ["O", 0.5441, 0.4109, 0.0727], ["Mg", 0.6815, 0.697, 0.8949], ["O", 0.4235, 0.8249, 0.858], ["Sc", 0.006, 0.7397, 0.2121], ["Mg", 0.211, 0.5142, 0.047], ["O", 0.3993, 0.5743, 0.8188], ["O", 0.84, 0.3297, 0.0494], ["O", 0.6741, 0.4998, 0.8157], ["Sc", 0.7879, 0.7828, 0.6716], ["O", 0.8406, 0.6351, 0.5741], ["O", 0.6291, 0.7589, 0.7411], ["O", 0.927, 0.5941, 0.3068], ["O", 0.8872, 0.0914, 0.2612], ["Sc", 0.2319, 0.5317, 0.7727]]}, "structure_after_r2scan": {"lattice_angstrom": [[11.201, 0.007, 0.274], [0.007, 11.474, -0.071], [0.274, -0.071, 11.434]], "sites_fractional": [["O", 0.719, 0.2385, 0.815], ["O", 0.537, 0.0315, 0.9066], ["O", 0.8681, 0.1684, 0.5628], ["Sc", 0.811, 0.3883, 0.834], ["Mg", 0.9772, 0.9776, 0.3106], ["O", 0.8385, 0.4039, 0.6605], ["O", 0.8454, 0.7155, 0.8321], ["Mg", 0.6903, 0.5114, 0.6265], ["Sc", 0.8708, 0.1517, 0.1126], ["Mg", 0.3899, 0.9395, 0.9853], ["O", 0.236, 0.1792, 0.8107], ["Mg", 0.6051, 0.9421, 0.7588], ["Mg", 0.3895, 0.3978, 0.2119], ["O", 0.2991, 0.9345, 0.4137], ["Mg", 0.9039, 0.5188, 0.0933], ["O", 0.9372, 0.4892, 0.9219], ["Mg", 0.1547, 0.8338, 0.0071], ["Sc", 0.5588, 0.5783, 0.1563], ["Mg", 0.8499, 0.1197, 0.8245], ["Mg", 0.1314, 0.7896, 0.6958], ["O", 0.1453, 0.6987, 0.3223], ["O", 0.1903, 0.6427, 0.9357], ["O", 0.7319, 0.5238, 0.1497], ["O", 0.9887, 0.8143, 0.5953], ["Mg", 0.4386, 0.9047, 0.2942], ["Sc", 0.1455, 0.2793, 0.2115], ["O", 0.0462, 0.0218, 0.4539], ["O", 0.2242, 0.9929, 0.9782], ["O", 0.7037, 0.8473, 0.9992], ["O", 0.0626, 0.5282, 0.4931], ["O", 0.997, 0.0695, 0.7281], ["Mg", 0.277, 0.2357, 0.6572], ["O", 0.5089, 0.5957, 0.6004], ["Sc", 0.4542, 0.7378, 0.6967], ["Sc", 0.2025, 0.1017, 0.4396], ["O", 0.3465, 0.5547, 0.1205], ["Sc", 0.7275, 0.8452, 0.3737], ["Sc", 0.0252, 0.3325, 0.966], ["O", 0.5437, 0.638, 0.9965], ["O", 0.6611, 0.6903, 0.3258], ["O", 0.0461, 0.8403, 0.8753], ["O", 0.8435, 0.0455, 0.9798], ["O", 0.2079, 0.9431, 0.7008], ["O", 0.7428, 0.3455, 0.3061], ["Sc", 0.763, 0.5318, 0.3232], ["Mg", 0.4519, 0.4464, 0.6783], ["Sc", 0.8632, 0.8809, 0.9118], ["O", 0.1888, 0.4034, 0.9109], ["O", 0.4106, 0.7296, 0.3322], ["O", 0.3441, 0.1192, 0.5479], ["O", 0.5031, 0.8937, 0.6133], ["Sc", 0.3706, 0.6856, 0.9622], ["Sc", 0.3414, 0.9504, 0.5866], ["Mg", 0.2956, 0.6881, 0.2166], ["Sc", 0.0624, 0.4778, 0.3209], ["O", 0.2204, 0.1241, 0.2609], ["Sc", 0.6346, 0.0037, 0.0414], ["O", 0.5017, 0.4896, 0.31], ["Sc", 0.5241, 0.4682, 0.9131], ["O", 0.606, 0.0974, 0.6771], ["O", 0.664, 0.1819, 0.453], ["Mg", 0.3922, 0.1538, 0.1893], ["Mg", 0.3058, 0.2757, 0.9279], ["O", 0.9697, 0.6817, 0.0666], ["Mg", 0.5529, 0.1809, 0.8214], ["O", 0.7571, 0.9034, 0.5331], ["O", 0.308, 0.2804, 0.1032], ["O", 0.5016, 0.2496, 0.2798], ["O", 0.2921, 0.7515, 0.601], ["O", 0.5964, 0.9608, 0.3522], ["O", 0.455, 0.3232, 0.8412], ["O", 0.0037, 0.3146, 0.33], ["Sc", 0.6834, 0.3351, 0.1426], ["O", 0.5781, 0.3544, 0.6011], ["Mg", 0.9576, 0.5255, 0.6356], ["Mg", 0.6378, 0.1208, 0.2952], ["Mg", 0.1509, 0.0474, 0.121], ["Sc", 0.5847, 0.3413, 0.4151], ["O", 0.0799, 0.6077, 0.7291], ["O", 0.1412, 0.2475, 0.5502], ["Mg", 0.8599, 0.2236, 0.3921], ["Sc", 0.1427, 0.0363, 0.8256], ["O", 0.7991, 0.9451, 0.7627], ["Mg", 0.2639, 0.7674, 0.4353], ["O", 0.6816, 0.154, 0.1289], ["Mg", 0.1944, 0.403, 0.5017], ["O", 0.3064, 0.7984, 0.0889], ["O", 0.0542, 0.188, 0.0814], ["O", 0.232, 0.402, 0.3236], ["Mg", 0.606, 0.0187, 0.5254], ["Sc", 0.9755, 0.6955, 0.4665], ["O", 0.4664, 0.9992, 0.1422], ["Mg", 0.9997, 0.2303, 0.6547], ["O", 0.6636, 0.5014, 0.4595], ["O", 0.958, 0.2712, 0.8241], ["Sc", 0.7057, 0.2331, 0.6255], ["O", 0.2858, 0.415, 0.6457], ["O", 0.9058, 0.8224, 0.3457], ["Sc", 0.0022, 0.6551, 0.8905], ["O", 0.0572, 0.9091, 0.1629], ["Sc", 0.9275, 0.9941, 0.5886], ["O", 0.0679, 0.4414, 0.134], ["Sc", 0.5235, 0.6188, 0.4268], ["O", 0.5411, 0.4143, 0.079], ["Mg", 0.676, 0.6979, 0.8961], ["O", 0.4048, 0.8148, 0.857], ["Sc", 0.0086, 0.7473, 0.2162], ["Mg", 0.2013, 0.5085, 0.0459], ["O", 0.3984, 0.5629, 0.8169], ["O", 0.8453, 0.3202, 0.0532], ["O", 0.6696, 0.5059, 0.8184], ["Sc", 0.7964, 0.7809, 0.6716], ["O", 0.8364, 0.6351, 0.5681], ["O", 0.631, 0.7628, 0.7453], ["O", 0.928, 0.5939, 0.3011], ["O", 0.8536, 0.0889, 0.2772], ["Sc", 0.2238, 0.5207, 0.7846]]}, "run_times": ["r²SCAN and HSE06 on the channel's crystal in our DFT code (8 atoms): 8 s on 16 vCPUs (Intel Xeon).", "melt, quench and vibrations of the glass with PET-MAD, 6 runs (117 atoms): 1,901 to 2,045 s each on 4 vCPUs (AMD EPYC).", "r²SCAN relaxation of the glass in our DFT code, 6 runs (117 atoms): 92 to 457 s each on 16 vCPUs (AMD EPYC, Intel Xeon).", "levels of the glass in our DFT code, once with HSE06 and twice with dielectric-dependent PBE0, 6 runs (117 atoms): 309 to 605 s each on 16 vCPUs (AMD EPYC, Intel Xeon).", "melt and quench of the insulator on the channel with PET-MAD, 10 runs (288 atoms): 1,220 to 2,086 s each on 16 vCPUs (AMD EPYC, Intel Xeon).", "r²SCAN relaxation of the stack in our DFT code, 10 runs (384 atoms): 201 to 552 s each on 16 vCPUs (Intel Xeon)."]}